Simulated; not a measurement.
{"formula": "PtIn6Ge2O9", "space_group": "Fm-3m", "property": "quasiparticle band gap", "method": {"name": "G₀W₀ from r²SCAN, without phonons or spin–orbit coupling, but for the values that name the coupling", "program": "dft", "known_error": "In our tests on nine compounds of Fe, Co, Ni, Ru or Pt without moments, whose gaps are under 3 eV, G₀W₀ from r²SCAN missed the measured gap by 0.25 eV on average, and was usually too wide."}, "notes": ["For the gap with spin–orbit coupling, each band edge is moved as the coupling moves it in r²SCAN.", "The DFT code gives the quasiparticle levels, and our own scripts extrapolate them in plane waves and k-points and interpolate them onto a denser mesh of k-points.", "Coordinates of k are in the reciprocal axes of the conventional cell."], "caution": "Some of these results are doubtful; see the notes after them.", "values": {"band_gap_eV": 2.85, "gap_type": "indirect, but nearly direct", "valence_top_at": "L", "conduction_bottom_at": "X", "least_direct_gap_eV": 2.93, "least_direct_gap_at": "X", "numerical_error_eV": 0.1, "quasiparticle_weight_at_valence_top": 0.79, "quasiparticle_weight_at_conduction_bottom": 0.79, "gap_between_the_same_states_in_r²SCAN_eV": 2.08, "gap_between_the_same_states_with_bare_exchange_eV": 7.7, "band_gap_with_spin_orbit_eV": 2.78, "least_direct_gap_with_spin_orbit_eV": 2.85}, "structure": {"cell": {"a": 10.1}, "sites": [["Pt", "4a", 0, 0, 0], ["In", "24e", 0.2615, 0, 0], ["Ge", "8c", 0.25, 0.25, 0.25], ["O", "4b", 0.5, 0.5, 0.5], ["O", "32f", 0.3504, 0.3504, 0.3504]], "relaxed_in": "r²SCAN", "starting_structure": "a measured one from the Crystallography Open Database"}, "ground_state": {"method": "r²SCAN", "program": "dft", "energy_above_hull_meV_per_atom": 0, "band_gap_eV": 2.02, "band_gap_with_spin_orbit_eV": 1.93, "magnetic_order": "none"}, "notes_on_the_results": {"notes": ["In r²SCAN the valence-band top is at a point near k = (0.56, 0.56, 0.02), where G₀W₀'s band is too near its own top to tell which is higher.", "In r²SCAN the conduction-band bottom lies elsewhere, at Γ. G₀W₀ puts the band there 0.08 eV above its own bottom.", "On 27 k-points, with the screening and the empty bands cut off at 100 eV, G₀W₀'s gap is an unconverged 2.88 eV. Extrapolating the mesh, from 8 and 27 points, changes that by +0.04 eV. Extrapolating the basis, by runs with harder PAW files and cutoffs of up to 260 eV on a coarser mesh, and by a remainder that is fitted to higher cutoffs in small cells, changes it by −0.06 eV. An edge lies between the mesh's points, where the correction is interpolated. The numerical error is about ±0.10 eV, mostly from carrying the basis's effect from the coarser mesh to the edge states."]}, "run_times": {"this_property": ["G₀W₀@r²SCAN quasiparticle energies with their ground state, 5 runs (18 atoms): from 13 s (4 k-points, 674 bands, 100 eV screening cutoff) to 52 s (4 k-points, 1,353 bands, 165 eV screening cutoff) on 4 vCPUs (AMD EPYC), summing to 2.3 min.", "G₀W₀@r²SCAN quasiparticle energies with their ground state (18 atoms, 4 k-points, 2,565 bands, 260 eV screening cutoff): 60 s on 16 vCPUs (AMD EPYC).", "r²SCAN single point with band energies, 2 runs (18 atoms, 4×4×4 k-mesh): 7 s (bands at 1 k-point) and 8 s (bands at 3 k-points) on 4 vCPUs (AMD EPYC).", "r²SCAN+SOC single point with band energies (18 atoms, 4×4×4 k-mesh, with a search for the band edges over many further k-points): 12 s on 16 vCPUs (AMD EPYC).", "Together these used 29 vCPU-minutes."]}}